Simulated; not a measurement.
{"formula": "AgNiS2", "space_group": "R-3m", "property": "magnetic ordering temperature, exchange couplings and magnons", "method": {"name": "r²SCAN linear response, with a classical Monte Carlo", "program": "The DFT code and UppASD 6.0.2"}, "notes": ["The spins are turned slightly, with all the electrons free to relax, and the energy is mapped on E = −Σ J e·e over pairs of unit vectors, so a positive J favours parallel spins.", "The Curie–Weiss temperature is much rougher than an ordering temperature, and can have the wrong sign where couplings compete.", "A coupling's neighbours are the number of such pairs that an atom of its first site has, on average.", "The remaining notes are on the crystal's structure and ground state.", "Without a U, r²SCAN can turn an insulating sulfide or selenide with moments into a metal, as r²SCAN did GaV₄S₈ in our tests, though most such metals had no gap in HSE06 either.", "r²SCAN can give a metal moments that are too large, or that the real one lacks, and can choose the wrong order."], "caution": "Some of these results are doubtful; see the notes after them.", "structure": {"cell": {"a": 3.388, "c": 21.485}, "sites": [["Ag", "3a", 0, 0, 0], ["Ni", "3b", 0, 0, 0.5], ["S", "6c", 0, 0, 0.1104]], "relaxed_in": "r²SCAN", "starting_structure": "a calculated one from the Alexandria database"}, "values": {"neel_temperature_K": 294, "mean_field_temperature_K": 364, "curie_weiss_temperature_K": 286, "model_keeps_the_order": true, "magnon_bandwidth_meV": 307, "fastest_magnon_speed_km_per_s": 33, "mean_spins_with_what_they_induce_μB": {"Ni": 0.93}, "chief_couplings": [{"pair": "Ni–Ni", "distance_Å": 3.39, "neighbours": 6, "spins": "parallel", "J_meV": 9.4}, {"pair": "Ni–Ni", "distance_Å": 5.87, "neighbours": 6, "spins": "parallel", "J_meV": -0.7}, {"pair": "Ni–Ni", "distance_Å": 6.78, "neighbours": 6, "spins": "parallel", "J_meV": 5.7}, {"pair": "Ni–Ni", "distance_Å": 8.84, "neighbours": 12, "spins": "opposed", "J_meV": -0.4}, {"pair": "Ni–Ni", "distance_Å": 10.05, "neighbours": 12, "spins": "opposed", "J_meV": -0.5}]}, "ground_state": {"method": "r²SCAN", "program": "dft", "energy_above_hull_meV_per_atom": 43, "magnetic_order": "antiferromagnetic"}, "notes_on_the_results": {"notes": ["In this calculation it is a metal.", "All of one atom's couplings add up to: Ni +94.1 meV. In such a sum each counts as positive where it favours this order. The model fades them out between 12 and 24 Å, and each sum is of the faded ones, though the chief couplings are given whole. In the model, parallel spins lie 10 meV per spin above this order, with the structure held.", "In the model this order is stable against every small turn, so no spiral, canting or other order lies lower.", "Moments this small change their size as they turn, which the model leaves out, so the temperatures may be wrong by a factor of two or more.", "The magnons are from linear spin-wave theory without anisotropy. The long waves' speed in the slowest direction couldn't be settled. The higher magnons would be broadened by the electrons' spin flips. The model holds these small moments at a fixed size, so its magnons may be far off.", "The response is on a k-mesh of 675 points, with a smearing of 0.1 eV.", "A metal's distant couplings converge slowly. In our test on 142 metals of up to 16 atoms, by the force theorem, a k-mesh 1.5 times as fine, with the couplings faded out by 36 Å, changed the mean-field temperature by a median 1%. It changed those stiffnesses and magnon speeds that we would give as values by a median 3%, and one in ten by over 14%, and it reversed the order's stability against small turns in 9 of the metals.", "The remaining notes are on the crystal's structure and ground state.", "The Ni ions lie on a symmetry axis and, by a rough count from the net moment, may have their d level partly filled, and no run started from a Jahn–Teller distortion that alternates from ion to ion. So r²SCAN could have missed a gap that needs such a distortion, or an order of the orbitals or charges."]}, "run_times": {"this_property": ["r²SCAN single point (8 atoms, 128 k-points, spin-polarised, light settings): 10 s on 4 vCPUs (Intel Xeon).", "r²SCAN single point with exchange couplings (8 atoms, 675 k-points, spin-polarised): 7.7 min on 4 vCPUs (Intel Xeon).", "UppASD, classical Heisenberg Monte Carlo temperature scan with the model's ground state and spin waves (2 spins and 824 couplings per cell, supercells of some thousands of spins): 8.3 min on 2 vCPUs (AMD EPYC).", "Together these used 48 vCPU-minutes."]}}